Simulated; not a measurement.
{"formula": "YSc2Ir", "space_group": "Cmcm", "property": "relaxed structure and formation energy", "method": {"name": "r²SCAN", "program": "dft", "known_error": "On alloys and other crystals with few anions or none in our tests, it missed measured formation enthalpies by 0.05 eV per atom and volumes by 1.5% on average. Its competing phases and elements may have used any of our builds. Put on one zero, their energies agreed within 0.13 meV per atom in nine of ten, but about one magnetic run in fifty ended in another state."}, "notes": ["A learned potential took the relaxation's first steps, and DFT finished it. No distortion of lower symmetry was looked for, except any that an order of spins or orbitals brings, so the crystal may be unstable against one.", "The values with spin–orbit coupling rest on a further run, with no atom moved and the spins started along c. All the others leave it out.", "The hull is built from a list of measured and predicted phases of these elements, in the same method. Most of those were relaxed by a learned potential and then loosely by DFT, which in a few left the potential's cell as it was.", "In our tests the cohesive energies of 22 transition metals missed by 0.4 eV per atom on average, and a compound carries its elements' errors in proportion.", "The states at the Fermi level are averaged over about 0.1 eV.", "The formation energy is relative to hcp Y (ferromagnetic in r²SCAN, unlike the real metal; the moments lower that metal by about 40 meV per Y atom), hcp Sc (ferromagnetic in r²SCAN, unlike the real metal; the moments lower that metal by about 40 meV per Sc atom) and fcc Ir.", "Our list of phases has no other structure of this formula, so none was compared."], "caution": "Some of these results are doubtful; see the notes after them.", "structure": {"cell": {"a": 3.823, "b": 11.601, "c": 8.373}, "sites": [["Y", "4c", 0, 0.0625, 0.25], ["Sc", "8f", 0, 0.3518, 0.0632], ["Ir", "4c", 0, 0.7563, 0.25]], "relaxed_in": "r²SCAN", "before_relaxation": {"source": "a calculated one from the Alexandria database", "space_group": "Cmcm", "cell": {"a": 3.815, "b": 11.542, "c": 8.433}, "sites": [["Y", "4c", 0, 0.0628, 0.25], ["Sc", "8f", 0, 0.354, 0.0635], ["Ir", "4c", 0, 0.7555, 0.25]]}}, "values": {"formation_energy_eV_per_atom": -0.611, "energy_above_hull_meV_per_atom": 61, "cohesive_energy_eV_per_atom": 5.44, "band_gap_eV": 0.0, "states_at_fermi_level_per_eV_per_atom": 1.15, "unenhanced_sommerfeld_coefficient_mJ_per_K2_per_mol_of_atoms": 2.7, "density_g_per_cm3": 6.64, "volume_Å3_per_atom": 23.21, "magnetic_order": "ferromagnetic", "kind_of_order_is_decided_in_this_method": false, "net_moment_μB_per_formula_unit": 0.94, "formation_energy_with_spin_orbit_eV_per_atom": -0.609, "band_gap_with_spin_orbit_eV": 0.0, "states_at_fermi_level_with_spin_orbit_per_eV_per_atom": 1.17, "dimensions_of_bonding": 3, "is_polar": false, "nearest_neighbours_Å": {"Sc–Ir": 2.71, "Y–Ir": 2.95}, "neighbours": {"Y": "3 Ir (2 at 2.95 and 1 at 3.55 Å, the nearest two 81° apart) and 8 Sc (4 at 3.39 and 4 at 3.48 Å)", "Sc": "3 Ir (2 at 2.71 and 1 at 2.91 Å), 4 Sc (1 at 3.13, 2 at 3.22 and 1 at 3.60 Å) and 4 Y (2 at 3.39 and 2 at 3.48 Å)", "Ir": "6 Sc (4 at 2.71 and 2 at 2.91 Å) and 3 Y (2 at 2.95 and 1 at 3.55 Å)"}, "shortest_distances_of_other_pairs_Å": {"Y–Y": 3.82, "Ir–Ir": 3.82}, "lowest_mixture_of_other_formulas": [{"formula": "Sc11Ir4", "space_group": "Fm-3m", "share_of_atoms": 0.682, "formation_energy_eV_per_atom": -0.746, "structure_is_from": "the Materials Project"}, {"formula": "Y5Ir2", "space_group": "C2/c", "share_of_atoms": 0.239, "formation_energy_eV_per_atom": -0.685, "structure_is_from": "the Materials Project"}, {"formula": "Y", "share_of_atoms": 0.08}], "energy_above_that_mixture_meV_per_atom": 61}, "notes_on_the_results": {"notes": ["The magnetic order is undecided, since a rougher run with opposed spins, which are slight within the atomic spheres, ended near or below parallel spins and wasn't followed up. DFT often gives a metal weak moments that the real one lacks, so this one's may not be real."]}, "run_times": {"relaxation_and_ground_state": ["The learned potential PET-MAD, first guess at the structure, which DFT may not use (8 atoms): 19 s on 4 vCPUs (AMD EPYC).", "r²SCAN single point, 10 runs (8 atoms): from 13 s (48 k-points, spin-polarised) to 1.9 min (162 k-points, spin-polarised, light settings) on 4 vCPUs (Intel Xeon), summing to 6.5 min.", "r²SCAN single point (8 atoms, 432 k-points, spin-polarised): 20 s on 16 vCPUs (AMD EPYC).", "r²SCAN relaxation, 2 runs (8 atoms, 240 k-points, 6 steps): 7 s and 35 s (spin-polarised) on 16 vCPUs.", "r²SCAN single point with band energies (8 atoms, 432 k-points, bands at 217 k-points, spin-polarised): 19 s on 16 vCPUs (AMD EPYC).", "r²SCAN single point with density of states (8 atoms, 96 k-points, 768-point k-mesh for the density of states, spin-polarised): 34 s on 16 vCPUs (Intel Xeon).", "r²SCAN+SOC single point with density of states (8 atoms, 96 k-points, 768-point k-mesh for the density of states): 26 s on 16 vCPUs (AMD EPYC).", "Together these used 65 vCPU-minutes."]}}